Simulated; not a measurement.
{"formula": "Ni3Sb4O6F6", "space_group": "I-43m", "property": "surface energy and band edges", "of": {"face": "(1 0 0)", "termination": "half a plane of O2F2, with 2 Sb at 0.72 Å beneath it as cut"}, "method": {"name": "r²SCAN+U (U = 2.4 eV on Ni) on a slab, with HSE06 for the band edges that are marked so", "program": "dft", "known_error": "Magnets with a gap are untested, and on ten faces of other crystals ionisation energies were on average 0.8 eV too low in r²SCAN and 0.4 eV off in HSE06, and up to 1.7 and 1.1 too low. No slab in those tests had a U."}, "notes": ["The slab was started in the crystal's magnetic order, and no other was tried at the face.", "The band edges are the crystal's own, and leave out the face's states in the gap.", "The moments are sizes, for each element's outermost atoms, however deep those lie. Each is within a sphere whose radius is about 0.4 of its atom's shortest bond, so a change in that bond at the face changes the value by that alone.", "The cut leaves half of one plane on each side, and a face that ends in a whole plane can have very different values.", "The cut breaks 3.0 Ni–F (2.03 Å) and 3.0 Ni–O (2.02 Å) bonds per nm², for the two new faces together.", "With a U, the d or f electrons at a face may have several states, and no other was sought.", "The slab is bare and stoichiometric. A learned potential (PET-OMat) chose its cut and starting positions, from which r²SCAN+U relaxed it, with its middle held. A reconstruction may have been missed.", "The values leave out spin–orbit coupling.", "The remaining notes are on the crystal's structure and ground state.", "In our tests on oxides of divalent Mn or Ni, the gap in r²SCAN with a U was mostly too narrow, by up to 1.8 eV.", "r²SCAN+U can choose the wrong magnetic order, or give one to a crystal that really has none."], "caution": "Some of these results are doubtful; see the notes after them.", "structure": {"cell": {"a": 8.104}, "sites": [["Ni", "6b", 0, 0.5, 0.5], ["Sb", "8c", 0.1622, 0.1622, 0.1622], ["O", "12e", 0.251, 0, 0], ["F", "12d", 0.25, 0.5, 0]], "relaxed_in": "r²SCAN+U (U = 2.4 eV on Ni)", "starting_structure": "a measured one from the Crystallography Open Database", "slab": {"atoms": 114, "thickness_A": 24.3, "surface_cell": {"a": 8.1, "b": 8.1, "gamma": 90.0}}}, "values": {"surface_energy_J_per_m2": 0.56, "ionisation_energy_eV": 7.18, "electron_affinity_eV": 3.64, "ionisation_energy_hse06_eV": 7.68, "electron_affinity_hse06_eV": 3.36, "gap_at_face_eV": 3.08, "filled_surface_states_above_valence_top_eV": 0.46, "tensile_surface_stress_averaged_over_directions_N_per_m": 1.0, "outer_atoms_move_out_from_slab_middle_A": {"F": -0.14, "O": 0.03}, "moment_within_spheres_of_topmost_atoms_μB": {"Ni": 1.7}, "their_moment_within_spheres_in_the_crystal_μB": {"Ni": 1.73}}, "ground_state": {"method": "r²SCAN+U", "program": "dft", "energy_above_hull_meV_per_atom": 0, "magnetic_order": "antiferromagnetic"}, "notes_on_the_results": {"notes": ["Relaxed in a learned potential, the crystal itself gains a little by distorting, which may have lowered this surface energy by up to 0.03 J/m²."]}, "run_times": {"this_property": ["The learned potential PET-OMat, first guess at the structure, which DFT may not use (38 atoms): 18 s on 4 vCPUs (AMD EPYC).", "The learned potential PET-OMat, screening and relaxations of candidate slabs, 5 runs: from 13 s (at most 96 atoms) to 12 min (at most 197 atoms, 5 faces) on 16 vCPUs, summing to 21 min.", "r²SCAN+U relaxation in a fixed cell, 4 runs (4 k-points, spin-polarised, cell with vacuum): from 98 s (76 atoms, 6 steps) to 4.2 min (114 atoms, 6 steps) on 16 vCPUs (AMD EPYC), summing to 11 min.", "r²SCAN+U single point, 6 runs (spin-polarised, cell with vacuum): from 70 s (76 atoms, 4 k-points) to 4.4 min (114 atoms, 6 k-points) on 16 vCPUs (AMD EPYC), summing to 12 min.", "r²SCAN+U single point, 3 runs (38 atoms, spin-polarised): from 33 s (3×3×3 k-mesh) to 89 s (30 k-points) on 4 vCPUs (AMD EPYC), summing to 3.0 min.", "r²SCAN+U single point (228 atoms, 3 k-points, spin-polarised, cell with vacuum): 10 min on 32 vCPUs (AMD EPYC).", "r²SCAN+U single point with band energies, 2 runs (114 atoms, spin-polarised, cell with vacuum): 5.0 min (9 k-points, bands at 20 k-points) and 7.8 min (6 k-points, bands at 17 k-points) on 16 vCPUs (AMD EPYC).", "r²SCAN+U single point with band energies (38 atoms, 3×3×3 k-mesh, bands at 1 k-point, spin-polarised): 38 s on 4 vCPUs (AMD EPYC).", "HSE06 single point with band energies (38 atoms, 3×3×3 k-mesh, bands at 1 k-point, spin-polarised): 84 s on 32 vCPUs (AMD EPYC).", "HSE06 single point, 2 runs (76 atoms, 4 k-points, spin-polarised, cell with vacuum): 84 min to 1.7 h each on 32 vCPUs (AMD EPYC).", "r²SCAN+U single point, unfinished (228 atoms, 21 k-points, spin-polarised, cell with vacuum): 30 min on 32 vCPUs (AMD EPYC).", "Together these used 137 vCPU-hours.", "These runs were for 3 cuts of its faces together."]}}